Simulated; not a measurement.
{"formula": "TiMnCu4Al2", "space_group": "P4/mmm", "property": "orbital make-up of the electronic states", "method": {"name": "r²SCAN, with Löwdin's projections of the states", "program": "our DFT code", "known_error": "In our tests on 61 crystals, our DFT code and VASP agreed within 0.05 eV on a centre and 1 point on a share nine times in ten, but another choice of orbitals often changes a share by 10 to 60% of itself, and typically moves a centre by 0.1 eV, or by 0.3 for an early metal's d and 0.7 for a metal's p."}, "notes": ["Our DFT code projects the states on free atoms' orbitals, made orthogonal by Löwdin's method, and our own script averages over energy, so counts and shares are approximate.", "A shell's centre is the mean energy of the middle 80% of its filled states, over all its element's atoms, and its marks are the means around their 10% and 90% points. Its count includes its share of the bonds, so a formally empty shell has one too.", "Energies are from the Fermi level, and states are counted down to −12 eV, or −17 for Ti 3d and Al 3p. A shell may have gaps between its marks, so its centre is a mean and needn't be a level. Weight in a distant band can pull a mark far out, and the centre too.", "Densities of states are of both spins, and are converged to about 5%, except beside narrow peaks and in dips. Those at the Fermi level are averaged over about 0.1 eV, so beside a steep edge they take in its tail.", "The rest of the states lies in shells that aren't named, such as most elements' outer s, or in no orbital, as between the atoms. Most metals' empty p shells aren't projected on, so their neighbours' counts and shares take in part of that weight.", "The remaining notes are on the crystal's structure and ground state.", "r²SCAN can give a metal moments that are too large, or that the real one lacks, and can choose the wrong order."], "structure": {"cell": {"a": 4.234, "c": 5.892}, "sites": [["Ti", "1a", 0, 0, 0], ["Mn", "1d", 0.5, 0.5, 0.5], ["Cu", "4i", 0, 0.5, 0.2494], ["Al", "1b", 0, 0, 0.5], ["Al", "1c", 0.5, 0.5, 0]], "relaxed_in": "r²SCAN", "starting_structure": "a calculated one from the Open Quantum Materials Database"}, "values": {"filled_shells": {"Ti 3d": {"electrons_per_atom": 3.1, "centre_eV": -2.11, "lower_mark_eV": -5.2, "upper_mark_eV": -0.3}, "Mn 3d": {"electrons_per_atom": 5.6, "centre_eV": -3.17, "lower_mark_eV": -5.0, "upper_mark_eV": -1.2}, "Cu 3d": {"electrons_per_atom": 9.7, "centre_eV": -3.78, "lower_mark_eV": -4.8, "upper_mark_eV": -2.6}, "Al 3p": {"electrons_per_atom": 3.0, "centre_eV": -3.57, "lower_mark_eV": -6.7, "upper_mark_eV": -0.8}}, "states_at_the_fermi_level_per_eV_per_atom": 0.37, "mean_states_per_eV_per_atom_in_ranges_from_the_fermi_level": {"−1.5 to 0 eV": 0.46, "−0.3 to 0 eV": 0.35, "0 to 0.3 eV": 0.33, "0 to 1.5 eV": 0.55}, "shares_at_the_fermi_level_percent": {"Ti 3d": 45, "Al 3p": 14, "Cu 3d": 12, "Mn 3d": 12, "the rest": 16}, "states_at_the_fermi_level_per_eV_per_atom_of_its_element": {"Ti 3d": 1.34, "Mn 3d": 0.34, "Cu 3d": 0.091, "Al 3p": 0.21}}, "ground_state": {"method": "r²SCAN", "program": "our DFT code", "energy_above_hull_meV_per_atom": 15, "magnetic_order": "ferromagnetic"}, "notes_on_the_results": {"notes": ["Within 1.5 eV of the Fermi level the density of states, per eV and atom and averaged over about 0.1 eV, is highest (1.08) at +1.25 eV. Within 1.5 eV of the Fermi level it is lowest (0.30) at +0.25 eV."]}, "run_times": {"this_property": ["Our DFT code, r²SCAN single point with density of states (8 atoms, 486 k-points, 2,816-point k-mesh for the density of states, spin-polarised): 34 s on 16 vCPUs (AMD EPYC)."]}}